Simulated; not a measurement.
{"formula": "CaY2ZrO6", "space_group": "R3", "property": "point defect", "of": {"defect": "N on O's site", "site": ["O", "9b", 0.01, 0.3697, 0.7807]}, "method": {"name": "r²SCAN supercell at one k-point, searched from several starting structures in PBEsol, relaxed in VASP, given its energies by single points in our DFT code, corrected for its size, and set against HSE06's band edges", "program": "VASP 6.6.1 for the supercells' structures, with our DFT code for their energies, our DFT code for the band edges and the permittivity, and pydefect 0.10.1 for the correction", "known_error": "Twenty-four acceptors' levels were 0.26 eV from measured ones on average, and mostly too deep; formation energies were 0.5 eV off for Schottky and Frenkel pairs, nearly all in halides, and a like calculation of neutral oxygen vacancies was 0.8 eV off. All those tests but the oxygen vacancies' had VASP's energies for the supercells, and not our DFT code's. The cells weren't relaxed again in our DFT code, which would usually change the energies only slightly. A capture's relaxation and emission peak are more sensitive to that."}, "notes": ["The remaining notes are on the crystal's structure and ground state.", "The gap in r²SCAN is typically 20 to 30% too narrow, by our tests."], "caution": "Some of these results are doubtful; see the notes after them.", "values": {"host_band_gap_eV": 6.23, "stable_charges": null, "transition_levels": [{"charges": "+3/+2", "above_valence_band_eV": null, "below_conduction_band_eV": null}, {"charges": "+2/+1", "above_valence_band_eV": null, "below_conduction_band_eV": null}, {"charges": "+1/0", "above_valence_band_eV": null, "below_conduction_band_eV": null}, {"charges": "0/-1", "above_valence_band_eV": 2.32, "below_conduction_band_eV": 3.91}], "formation_energy_with_fermi_level_at_valence_band_top_eV": {"+3": null, "+2": null, "+1": null, "0": 2.36, "-1": 4.68}, "formation_energy_with_fermi_level_in_mid_gap_eV": 1.56, "growth_for_these_energies": {"favours_the_defect": "most", "chemical_potentials_from_elements_at_0_K_eV": {"N": -1.03, "O": -4.26}, "in_equilibrium_with": ["the phases into which the crystal would decompose, in its place", "N₂ gas at 1000 K and 1 bar", "solid Y₂O₃ from the Materials Project", "solid CaZrO₃ from the Materials Project", "solid Ca₂ZrO₄ (structure by analogy)", "solid YZrO₂N from our own calculations"]}, "unpaired_electrons": {"+3": null, "+2": null, "+1": 0, "0": 1, "-1": 0}, "capture_of_a_carrier": {"charge_before": 0, "captures": "electron", "zero_phonon_line_eV": 3.91, "relaxation_energy_eV": null, "mean_phonon_energy_meV": null, "huang_rhys_factor": null, "classical_barrier_to_nonradiative_capture_eV": null, "emission_peak_if_radiative_eV": null, "emission_width_at_300_K_eV": null}}, "structure": {"cell": {"a": 5.707, "c": 14.949}, "sites": [["Ca", "3a", 0, 0, 0], ["Y", "3a", 0, 0, 0.2188], ["Y", "3a", 0, 0, 0.7207], ["Zr", "3a", 0, 0, 0.5086], ["O", "9b", 0.01, 0.3697, 0.7807], ["O", "9b", 0.0586, 0.6748, 0.2741]], "relaxed_in": "r²SCAN", "starting_structure": "a calculated one from the Alexandria database"}, "ground_state": {"method": "r²SCAN", "program": "our DFT code", "energy_above_hull_meV_per_atom": 43, "magnetic_order": "none"}, "notes_on_the_results": {"notes": ["Charges from +3 to −1 were calculated, in a supercell of 60 atoms whose images lie 10.0 Å apart. There, at one mean-value k-point, away from Γ, VASP relaxed 21 defect structures with PBEsol, and then, with r²SCAN, the best at each charge that the defect held. A relaxation stops, often at its first step in the second functional, once it is predicted to gain under 4 meV more in the first or 8 meV in the second, and that gain is counted. One that runs out of steps may have up to 50 meV left. The size correction (after Kumagai and Oba) uses a static permittivity of 14.8 to 15.3 by axis. Of two sites it is on the one that is lowest at a charge of −1, by 0.30 eV in PBEsol. Its other charges were started only there, and on another site its levels may differ.", "Aligned by the mean electrostatic potential, HSE06's valence-band top lies 0.75 eV below r²SCAN's, and its conduction-band bottom 0.30 eV above r²SCAN's, whose gap is 5.17 eV with the supercell's settings. Unless it is said below, a deep level stays put while those edges move, so its depth changes by that edge's shift.", "The formation energies and levels are from single points in our DFT code with r²SCAN, at the same k-point, on the structures that VASP relaxed: the perfect cell's and the defect's at charges of +3, +2, +1, 0 and −1. The elements' energies are our DFT code's too, as the chemical potentials are. The structures, the spins, the orbitals that decide which states count and the relaxation that follows a capture are VASP's. So are r²SCAN's own gap and band edges above, and the energy by which the perfect crystal traps a carrier, which therefore compares only roughly with the energies here.", "At a charge of −1, it has 1 Zr at 2.01 Å, 2 Y at 2.24 to 2.32 Å and 1 Ca at 2.42 Å, where O had 1 Zr at 2.08 Å, 2 Y at 2.27 to 2.37 Å and 1 Ca at 2.46 Å. At a charge of 0, with one unpaired electron and 77% of the atoms' spin on one N, it has 1 Zr at 2.15 Å, 2 Y at 2.32 to 2.40 Å and 1 Ca at 2.47 Å, where O had 1 Zr at 2.08 Å, 2 Y at 2.27 to 2.37 Å and 1 Ca at 2.46 Å. At a charge of +2, with one unpaired electron and 62% of the atoms' spin on one N, it has 1 O at 1.38 Å and 1 Ca at 2.44 Å, where O had 1 Zr at 2.08 Å, 2 Y at 2.27 to 2.37 Å and 1 Ca at 2.46 Å (of which 2 Y are now 2.56 to 2.89 Å away and 1 Zr is now 2.31 Å away), and lies 0.8 Å off the site, and one O atom has moved 1.2 Å towards the defect's site. At a charge of +3, it has 2 O at 1.45 to 1.48 Å and 1 Ca at 2.66 Å, where O had 1 Zr at 2.08 Å, 2 Y at 2.27 to 2.37 Å and 1 Ca at 2.46 Å (of which 2 Y are now 2.50 to 3.72 Å away and 1 Zr is now 2.39 Å away), and lies 1.3 Å off the site, and 2 O atoms have moved 0.8 to 1.0 Å towards the defect's site.", "These energies put the crystal 43 meV per atom above its competing phases of other formulas, so it is taken as level with them, which narrows the chemical potentials' range or fixes them.", "At a charge of 0 the defect can capture an electron from the conduction-band bottom, which frees 3.91 eV. The energy that the atoms then give to phonons is too sensitive to the small forces that were left on the initial structure, so it isn't given, and nor is what follows from it. Any error in HSE06's gap passes into these energies. The electron is taken from its band's edge, though by this method it first traps itself in this crystal, by 0.60 eV, which would lower the zero-phonon line by as much.", "The closed shell at a charge of +1 came out unstable beside a stable open one, from whose structure it wasn't started. So a lower form or spin of it may have been missed, and its energy and levels aren't settled.", "These numbers aren't settled, and are only for information. With the Fermi level at the valence-band top, the formation energy came out at 0.82 eV at a charge of +1.", "N₂ and O₂ are taken as no richer than at 1000 K and 1 bar, and all else is at 0 K. With the Fermi level near enough to the valence-band top, or less than 1.55 eV below the conduction-band bottom, its energy is below zero, so it would form until it had pushed the Fermi level back.", "Its structure at a charge of +1 isn't described here, and may differ by bonds that are broken or made. No charge more positive than +3 was calculated, though it may reach one, so a level may be missing, and the formation energy too high. Only the nearest neighbours are listed, so longer bonds may be left out. HSE06 often makes so wide a gap too narrow, by a few tenths of an eV or, in the widest, by over 2 eV, so levels may lie further from one edge or both than is given, and one just inside the true gap may be missed. The edges' error also passes into the formation energies of charged states, and of those with a shallow or localised carrier.", "With two or more holes, this defect may have a lower structure than the search found, since the atoms around it can then bond or move in more ways than were tried. So the values that this is likeliest to change aren't given, and the others are for the structures that were found."]}, "run_times": {"this_property": ["Our DFT code, r²SCAN single point (10 atoms, 4×4×4 k-mesh): 6 s on 4 vCPUs (AMD EPYC).", "Our DFT code, HSE06 single point with band energies (10 atoms, 50 k-points, bands at 6 k-points): 74 s on 16 vCPUs (AMD EPYC).", "Our DFT code, r²SCAN single point with band energies (10 atoms, 5×5×5 k-mesh, bands at 4 k-points): 5 s on 4 vCPUs (AMD EPYC).", "Our DFT code, r²SCAN DFPT Γ-point phonons, permittivity and Born charges with their ground state (10 atoms, 4×4×4 k-mesh, further k-points of its own for the field's response): 19 s on 16 vCPUs (AMD EPYC).", "pydefect, finite-size charge corrections, 25 runs: 2 to 3 s each on 4 vCPUs, summing to 53 s.", "Our DFT code, r²SCAN single point, 6 runs (60 atoms, 1 k-point): from 17 s (charged cell) to 43 s (spin-polarised, charged cell) on 4 vCPUs (Intel Xeon), summing to 2.6 min.", "Its runs, timed or not, include those on the perfect crystal, and any on an element, but not those behind its hull of competing phases."]}}